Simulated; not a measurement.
{"formula": "SrAgTe2", "space_group": "I4/mmm", "property": "optical response and colour of a metal", "method": {"name": "r²SCAN+rVV10", "program": "dft", "known_error": "In our tests on 21 metals, its reflectance near 633 nm missed the measured one by 4 percentage points in the median, but by 19 to 28 in copper, TiN and AuAl₂, and in an earlier test by 38 in VN."}, "notes": ["The spectrum is that of independent particles, without local fields or spin–orbit coupling. The free electrons' damping isn't calculated, but taken as 0.1 eV. The transitions between bands are smeared by 0.1 eV, and their lifetimes, which would smooth peaks and dips, are left out.", "A reflectance is a flat surface's at normal incidence, and the colour is that of its mirror reflection in daylight. They and ε are means over polarisations. The film is free-standing and has that mean ε, and the sunlight is AM1.5G. The sphere is far smaller than the wavelength, and a value for a range is a mean over photon energy. The dip is the lowest clear local minimum from 390 to 750 nm, and its place is only rough.", "r²SCAN+rVV10 puts the filled d bands of Ag too high, so any transitions from them begin too low, in a true metal by some tenths of an eV.", "The lowest plasmon is taken as the first energy at which ε₁ rises through zero with an ε₂ under 2, or under 5 if that zero is sharp. The strongest peak of energy loss can lie far higher."], "values": {"unscreened_plasma_energy_of_free_electrons_eV": 4.38, "least_unscreened_plasma_energy_over_polarisations_eV": 0.08, "polarisation_of_plasmon_and_onset": "across c", "lowest_plasmon_eV": 1.92, "interband_onset_eV": null, "width_of_clear_window_above_plasmon_eV": 0.0, "reflectance_percent": {"450 nm": 28, "550 nm": 18, "633 nm": 18, "650 nm": 24}, "permittivity_at_633_nm": {"ε1": 4.2, "ε2": 1.6}, "dip_in_reflectance": {"wavelength_nm": 610, "reflectance_percent": 16}, "interband_ε2": {"0.5 eV": 0.47, "0.75 eV": 2.7, "1 eV": 4.6, "1.25 eV": 2.3, "1.5 eV": 1.6, "2 eV": 1.5, "3 eV": 7.2, "5 eV": 8.7}, "colour_CIELAB": {"L*": 51, "a*": 5, "b*": -15, "C*": 16}, "sunlight_absorbed_by_an_opaque_piece_percent": 55, "daylight_through_a_10_nm_film_percent": 75, "width_of_hyperbolic_range_eV": 1.48, "absorption_of_a_small_sphere_in_water_um2_per_um3": {"400 to 700 nm": 10, "700 to 1350 nm": 17}, "mean_interband_ε2_from_800_to_2500_nm": 2.8}, "structure": {"cell": {"a": 4.61, "c": 21.724}, "sites": [["Ag", "4d", 0, 0.5, 0.25], ["Sr", "4e", 0, 0, 0.1108], ["Te", "4c", 0, 0.5, 0], ["Te", "4e", 0, 0, 0.3319]], "relaxed_in": "r²SCAN+rVV10", "starting_structure": "a calculated one from the Alexandria database"}, "ground_state": {"method": "r²SCAN+rVV10", "program": "dft", "energy_above_hull_meV_per_atom": 63, "magnetic_order": "none"}, "notes_on_the_results": {"notes": ["The free electrons' plasma energy is 4.38 eV (5.4 across c and 0.1 along c). The plasmon is given for light polarised across c, where the crystal conducts best. With the transitions between bands, the lowest plasmon lies at 1.92 eV, where that polarisation's ε₁ rises through zero and ε₂, with the free electrons' part, is 1.6. By axis, the lowest plasmons are: 1.92 eV across c and none under 8 eV (a zero at 5.16 eV is too damped) along c.", "Up to 8 eV, the mean ε₂ of the transitions between bands has local peaks of 6.5 at 0.9 eV and 12 at 4.6 eV. For light polarised across c, the ε₂ of the transitions between bands is already over 1 at 0.3 eV, the lowest energy that is looked at, so no onset is given. But it falls under 1 higher up. Counting only energies below 5 eV, it stays there longest from 0.42 eV, and that stretch ends at 0.65 eV. It is over 1 at the plasmon, so no clear window, in which it would stay under 1, opens there.", "At 633 nm, by axis, ε is 0.53 + 1.6i across c and 11 + 1.5i along c. Depending on the polarisation, it reflects 12% across c and 30% along c, a contrast of 17 points by the unrounded values.", "Between 0.5 and 5 eV, a small sphere of it in water absorbs with its most prominent peak at 1.68 eV, where its cross-section for each volume is 57 μm² per μm³ and ε is −3.3 + 2.1i for the polarisation that absorbs most. The sphere's plasmon needs ε₁ near −3.5 and a small ε₂.", "From 0.3 eV, the lowest energy that is looked at, to 1.78 eV the crystal is hyperbolic: ε₁ is negative for one polarisation and positive for another, and in both larger in size than ε₂. The loss matters least at 0.63 eV, where ε is −60 + 12i across c and 9.4 + 0.11i along c. Its upper end is set by the negative ε₁, and just beyond it ε is −1.7 + 1.8i across c.", "The remaining notes are on the crystal's structure and ground state.", "The crystal's relaxation began in space group Fmmm with 8 atoms in the primitive cell, and ended within 0.03 Å of the higher symmetry of space group I4/mmm."]}, "run_times": {"this_property": ["r²SCAN+rVV10 single point with independent-particle optics (8 atoms, 297 k-points, 135 bands, k·p interpolation between the k-points): 2.3 min on 4 vCPUs (AMD EPYC)."]}}